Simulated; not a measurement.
{"material": "amorphous Ga₂O₃", "defect": "Al in place of Ga", "method": "These results are calculated by density functional theory, in the hybrid HSE06 unless a key names another functional. The film is modelled by 6 periodic cells, with no surface, which were chosen from 8 for a low energy and a wide gap. First the learned potential PET-MAD-S 1.6 quenched them from the melt at about 50 K/ps, with springs to keep hot anions from pairing. r²SCAN then aged each by keeping whichever of over 100 local disturbances lowered it, and r²SCAN+rVV10 relaxed it to zero stress. Plain r²SCAN then relaxed its atoms once more. Each site is a random Ga atom of a cell. The film only relaxes about the defect, and isn't melted or annealed with it, so an impurity that was there during growth may be bonded otherwise. Our plane-wave PAW DFT code relaxed each charge at fixed volume and spin, first in r²SCAN (500 eV) from distorted starts and from the neighbouring charges' structures, and then in HSE06 (450 eV) from the best of those, at the k-point (¼, ¼, ¼), with Γ too for the band edges. Spin–orbit coupling and zero-point motion are left out. Charged cells have Kumagai and Oba's correction, and vertical levels that of Gake et al., both in our own code, with the film's dielectric constants from perturbation theory in r²SCAN, at Γ in one to three of its cells.", "known_error": "In our tests, mostly on vacancies, H and main-group guests in oxides and nitrides, a site's thermodynamic level in HSE06 moved by 0.05 eV in VASP at the same structures (root mean square), by 0.2 in a cell four times as large, and by 0.2 with 60% more starts, which moved a mean of six sites by 0.1. Most hardly moved, and a few by 1 eV or more. Those starts moved HSE06's vertical levels by 0.4 eV, and formation energies in both HSE06 and r²SCAN by 0.2, apart from two sites in Si₃N₄. Where we compared them, HSE06's gaps of such cells lay from about 1.5 eV under measured ones (SiO₂ and AlN) to about 1 over (Nb₂O₅), so whether a level near an edge is in a real film's gap isn't settled.", "check_against_measurements": "In HSE06, eleven vertical levels in amorphous oxides were 0.9 eV from measured absorption, photoemission and detrapping energies (root mean square), which misses our bar of 0.6, though an absorption also has the attraction that these leave out. The error in a change was 1.2 eV, against 2.1 for predicting none. HSE06's thermodynamic levels in two silicate glasses failed against redox potentials in melts: under 80% of pairs were in order, and changes were worse than predicting none. A melt compensates each charge and these cells don't, and the errors follow the defect's charge, by about 1 eV for each unit.", "definitions": "A level is the Fermi level at which two relaxed charges are equal in energy, whatever barrier lies between them. A vertical level keeps the atoms of its first charge, and has no attraction between electron and hole. Each method's edges are its own highest filled and lowest empty levels of the same cell with nothing added. They can be tail states, and they and the film's own traps can lie on the miscoordinated atoms that a fast quench leaves. U is the level at which a charge gains an electron less that at which it loses one. It is given only at sites where every carrier is on or beside the defect, and the spin on the Al changes in both steps with no bond between anions made or broken, so its mean needn't be the difference of the mean levels. A carrier counts as spread if under about half of it lies in a sphere of 15 atoms' volume. So small a cell can't hold a shallow, hydrogen-like state. A state with no unpaired electron is spin-restricted. Each method has its own state of each charge, which is the lowest that it found, except that one with a spread carrier has to be 0.7 eV lower to count, and one with a carrier trapped elsewhere 0.5 eV. Charges that weren't tried can be lower, as the film itself can trap further carriers. A bond is any contact within 0.45 Å of the covalent radii's sum that no third atom bridges at over 80°. Formation energies have the Fermi level at the method's own valence edge, and exchange atoms with fcc Al and α-Ga. They leave out what the glass itself gained, where undoing the defect shows a gain. If the Al held all the change, its formal valence would be the charge plus 3. An atom's spin or share is that in its Voronoi cell.", "charges_tried": ["+1", "0", "−1"], "site": "4 of 6", "place_angstrom": [7.45, 6.41, 3.06], "bonds_of_the_Ga_that_was_there_in_r2scan": "O at 1.90, O at 1.91, O at 1.92, O at 1.92, O at 1.96 Å", "the_host_cells_atoms_by_number_of_bonds_in_r2scan": {"Ga": {"4": 15, "5": 23, "6": 4}, "O": {"3": 53, "4": 10}}, "structure_before_relaxing_made_from_the_r2scan_host": {"lattice_angstrom": [[10.569, -0.073, -0.268], [-0.071, 10.594, 0.08], [-0.266, 0.076, 10.57]], "positions_angstrom": {"Ga1": [5.75, 8.42, 4.75], "Ga2": [0.6, 3.63, 4.98], "Ga3": [1.84, 9.27, 3.07], "Ga4": [3.6, 7.51, 6.93], "Ga5": [6.19, 9.57, 7.2], "Ga6": [1.08, 9.78, 0.24], "Ga7": [9.38, 9.26, 2.07], "Ga8": [5.06, 2.81, 3.34], "Ga9": [3.12, 1.49, 0.92], "Ga10": [7.86, 6.61, 6.37], "Ga11": [5.91, 2.19, 6.37], "Ga12": [7.28, 0.48, 4.23], "Ga13": [10.01, 6.97, 4.43], "Ga14": [1.47, 3.83, 9.96], "Ga15": [7.93, 7.07, 0.19], "Ga16": [7.8, 3.69, 4.24], "Ga17": [5.35, 0.47, 9.79], "Ga18": [3.54, 5.74, 9.87], "Ga19": [9.54, 4.31, 1.7], "Ga20": [6.12, 4.52, 1.06], "Ga21": [9.98, 2.07, 9.99], "Ga22": [9.15, 9.82, 6.56], "Ga23": [0.94, 1.61, 7.55], "Ga24": [0.95, 8.21, 8.66], "Ga25": [3.84, 2.69, 8.31], "Ga26": [8.58, 10.05, 9.67], "Ga27": [7.16, 2.46, 9.34], "Ga28": [0.76, 6.53, 0.89], "Ga29": [4.34, 7.13, 2.34], "Ga30": [9.33, 5.62, 9.03], "Ga31": [4.71, 10.16, 2.38], "Ga32": [2.49, 4.43, 2.23], "Ga33": [7.83, 1.65, 1.48], "Ga34": [2.11, 6.01, 4.49], "Ga35": [10.12, 1.03, 3.78], "Ga36": [4.97, 4.96, 5.73], "Ga37": [6.31, 5.44, 8.51], "Ga38": [8.95, 3.47, 7.28], "Ga39": [2.84, 1.27, 5.24], "Ga40": [1.12, 9.18, 5.79], "Ga41": [4.0, 8.6, 9.93], "O42": [0.43, -0.04, 6.88], "O43": [8.92, 7.64, 2.99], "O44": [-0.41, 0.32, 0.46], "O45": [7.54, 6.81, 8.97], "O46": [5.89, 4.25, 4.35], "O47": [6.12, 6.02, 6.78], "O48": [4.56, 4.07, 2.01], "O49": [2.29, 5.37, 0.38], "O50": [9.59, 3.0, 3.75], "O51": [5.73, 6.98, 3.63], "O52": [3.86, 1.63, 9.93], "O53": [7.19, 0.71, 10.33], "O54": [4.38, 1.34, 2.3], "O55": [2.17, 10.56, 1.52], "O56": [2.04, 2.95, 1.13], "O57": [0.43, 5.53, 5.16], "O58": [4.7, 8.76, 6.19], "O59": [2.31, 4.08, 4.12], "O60": [7.86, 4.58, 2.51], "O61": [4.3, 7.1, 0.54], "O62": [6.68, 6.37, 1.3], "O63": [6.91, 2.1, 3.29], "O64": [10.26, 9.3, 9.02], "O65": [3.53, 6.12, 5.72], "O66": [3.68, 8.76, 2.95], "O67": [2.22, 9.07, 9.74], "O68": [0.75, 8.31, 1.51], "O69": [6.37, 0.44, 5.93], "O70": [5.17, 9.58, 8.74], "O71": [8.52, 0.3, 2.54], "O72": [7.92, 9.82, 7.95], "O73": [8.43, 8.77, 0.51], "O74": [5.74, 1.76, 8.3], "O75": [0.14, 10.06, 3.44], "O76": [9.33, 5.82, 0.39], "O77": [2.75, 1.69, 7.1], "O78": [1.07, 1.89, 9.39], "O79": [8.8, 1.91, 8.52], "O80": [5.22, 4.94, 9.88], "O81": [4.89, 3.67, 7.04], "O82": [0.3, 6.75, 9.53], "O83": [6.77, 2.88, 0.52], "O84": [4.49, 2.01, 4.93], "O85": [3.97, 7.07, 8.64], "O86": [7.25, 8.35, 5.93], "O87": [0.05, 3.09, 6.8], "O88": [1.87, 8.08, 7.09], "O89": [2.86, 4.19, 8.85], "O90": [5.04, 9.78, 0.63], "O91": [2.44, 10.11, 4.85], "O92": [8.91, 0.4, 5.08], "O93": [0.57, 5.19, 2.26], "O94": [6.11, 9.78, 3.55], "O95": [9.38, 2.64, 0.97], "O96": [9.92, 8.24, 5.85], "O97": [7.6, 4.12, 8.68], "O98": [9.11, 5.48, 7.18], "O99": [8.26, 5.86, 4.7], "O100": [1.15, 1.82, 4.69], "O101": [10.25, 3.99, 9.39], "O102": [7.62, 3.04, 6.01], "O103": [1.25, 7.81, 4.33], "O104": [2.91, 6.18, 2.83], "Al105": [7.45, 6.41, 3.06]}}, "gap_in_hse06_ev": 3.67, "gap_in_r2scan_ev": 2.52, "levels": [{"charges": "+1/0", "above_valence_edge_in_hse06_ev": 0.77, "below_conduction_edge_in_hse06_ev": 2.9, "above_valence_edge_in_r2scan_ev": 0.05, "notes_on_hse06": ["Here a carrier lies mainly on the film's atoms beyond the defect's first neighbours at charge +1, in a trap that the film has anyway or that the defect made."]}, {"charges": "0/−1", "above_valence_edge_in_hse06_ev": null, "below_conduction_edge_in_hse06_ev": null, "notes_on_hse06": ["Here there is no value, as a carrier is spread over the cell at charge −1."]}], "states_in_hse06": [{"charge": "+1", "unpaired_electrons": 1, "carriers": "some trapped elsewhere in the film", "lowest_of_the_charges_tried_at_fermi_levels": "below 0.77 eV", "formation_energy_in_r2scan_ev": -3.04, "correction_included_in_hse06_ev": 0.11, "bonds_of_the_added_Al": "O at 1.84, O at 1.84, O at 1.85, O at 1.86, O at 1.87 Å", "atoms_with_most_spin": [{"atom": "O59", "spin": 0.75, "from_the_added_atom_angstrom": 5.8, "bonds": "Ga at 1.99, Ga at 2.10 Å"}, {"atom": "O100", "spin": 0.19, "from_the_added_atom_angstrom": 6.4, "bonds": "Ga at 1.88, Ga at 1.93, Ga at 1.95 Å"}], "other_minima": [{"uncorrected_energy_over_this_in_hse06_ev": 0.89, "unpaired_electrons": 1, "carriers": "on or beside the defect"}], "unpaired_electrons_tried_in_either_method": [1], "starts": {"HSE06": 3, "r²SCAN": 8}, "largest_force_ev_per_angstrom": 0.02, "relaxed_positions_of_atoms_that_moved_over_0.15_angstrom": {"Ga34": [2.1, 6.22, 4.55], "O59": [2.33, 3.82, 4.03], "O60": [8.0, 4.64, 2.63], "O104": [3.04, 5.99, 3.02]}}, {"charge": "0", "unpaired_electrons": 0, "lowest_of_the_charges_tried_at_fermi_levels": "above 0.77 eV", "formation_energy_in_r2scan_ev": -2.99, "bonds_of_the_added_Al": "O at 1.83, O at 1.84, O at 1.85, O at 1.86, O at 1.86 Å", "unpaired_electrons_tried_in_either_method": [0], "starts": {"HSE06": 1, "r²SCAN": 7}, "largest_force_ev_per_angstrom": 0.032, "relaxed_positions_of_atoms_that_moved_over_0.15_angstrom": {"O60": [7.97, 4.63, 2.61]}}, {"charge": "−1", "unpaired_electrons": 1, "carriers": "some spread over the cell", "bonds_of_the_added_Al": "O at 1.84, O at 1.84, O at 1.86, O at 1.86, O at 1.86 Å", "atoms_with_most_spin": [{"atom": "Ga10", "spin": 0.03, "from_the_added_atom_angstrom": 3.3, "bonds": "O at 1.85, O at 1.87, O at 1.89, O at 1.90 Å"}], "unpaired_electrons_tried_in_either_method": [1], "starts": {"HSE06": 2, "r²SCAN": 9}, "largest_force_ev_per_angstrom": 0.046}]}